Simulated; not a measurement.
{"material": "HfSi on β-Ga₂O₃(100)", "family": "contacts to zinc oxide and gallium oxide", "design": {"semiconductor": "beta-Ga2O3", "face": "(100)", "contact": "HfSi"}, "name": "HfSi on β-Ga₂O₃(100)", "semiconductor": "beta-Ga2O3", "semiconductor_face": "(100)", "contact": "HfSi", "contact_structure": "FeB type", "contact_space_group": "Pnma", "spin": "none, so any magnetic order is left out", "terminating_element": null, "segregated_element": null, "method": "Periodic cells of alternating semiconductor and contact, each with two interfaces and its own orientation of the contact, which takes the strain. The learned potential PET-MAD chose each cell's endings and arrangement. The DFT code then relaxed all but the semiconductor's middle in r²SCAN (PAW, 480 eV). A barrier joins r²SCAN's Fermi level to the bulk's HSE06 band edges through the electrostatic potential in that middle. It and the interface energy are means of the cell's two interfaces. The interface energy is against the bulk semiconductor and the strained contact, whose strain energy is the learned potential's, at the chemical potentials given, which are in the middle of any range that is left free, and against the pure element for any added atoms. That with no reservoir has each cell at the potentials that favour it least, of those that the two crystals allow. A relaxation has settled once its forces are under 0.12 eV/Å and the next step promises under 0.03 eV, or once they are under 0.35 eV/Å and two steps have gained under 0.03 eV.", "check_against_measurements": {"summary": "This method failed its comparison with measurements on such contacts. Against published electron barriers of 28 contacts on ZnO and β-Ga₂O₃, it was 0.57 eV off (root mean square), and 0.28 eV too low on average. The difference between two contacts was 0.75 eV off, which is worse than the 0.25 eV of predicting none, as it makes barriers vary with the metal far more than measured ones do. Compounds and interface energies are unchecked. That comparison came before the search was made to favour stoichiometric faces, and a rerun of most of its cases was still worse than predicting none. The calculated gaps of ZnO and β-Ga₂O₃ are only 2.50 and 4.19 eV, against a measured 3.35 (as quoted in Allen's thesis, University of Canterbury, 2008) and 4.88 (as quoted by Mock et al., Physical Review B 96, 245205, 2017), so hole barriers are probably too low. So these values are this method's, and aren't known to be a real contact's.", "properties": {}}, "notes": ["every interface is clean and at 0 K; the search lets the outer 3 to 4 Å of each crystal mix, which for a reactive metal can take up most or all of the contact, as that may be only 11 Å thick", "the search is short and can miss the lowest arrangement, and the barriers have no image lowering or band bending", "the k-mesh is shifted to leave out the zone's centre, so states at a band's very edge aren't sampled; a negative barrier means that the Fermi level lies in the band, and its size is rough", "in choosing the cells, any more or less O than a stoichiometric face has was priced at whichever end of the semiconductor's range of chemical potentials favours it least"], "caution": "Some of these results are doubtful; see the notes after them.", "electron_barrier_eV": 0.05, "hole_barrier_eV": 4.14, "hse06_band_gap_eV": 4.19, "interface_energy_J_per_m2": -0.77, "interface_energy_with_no_reservoir_J_per_m2": 0.81, "values_are": "means over the cells", "cells_without_a_result": 0, "barrier_standard_error_eV": 0.27, "barrier_standard_error_is": "from the 0.27 eV by which such a contact's cells usually scatter", "chemical_potentials_against_the_elements_eV": {"Ga": -2.61, "O": -1.74, "Hf": -0.86, "Si": -0.86}, "cells": [{"contact_face": "(010)", "contact_strains_percent": [5.1, -6.5], "area_angstrom2": 70.6, "formula": "Ga68Hf33O109Si31", "electron_barrier_eV": 0.05, "hole_barrier_eV": 4.14, "interface_energy_J_per_m2": -0.77, "rough_electron_barriers_at_the_semiconductors_upper_and_lower_faces_from_the_field_in_its_middle_eV": [-0.01, 0.11], "k_mesh": [4, 4, 1], "largest_force_eV_per_angstrom": 0.088, "relaxation_settled": true, "thickest_mixed_layer_angstrom": 2.4, "contact_atoms": 64, "contact_atoms_over_3.6_angstrom_from_the_semiconductors": 40, "structure_from_the_learned_potential": {"lattice_angstrom": [[3.038, 5.808, 0.0], [-9.115, 5.808, 0.0], [5.084, -1.769, 42.906]], "species": ["Si", "Hf", "Hf", "Si", "Si", "Hf", "Hf", "Si", "Si", "Hf", "Hf", "Si", "Si", "Si", "Hf", "O", "Hf", "O", "O", "Hf", "Ga", "O", "O", "Ga", "O", "O", "O", "O", "O", "O", "Ga", "O", "O", "O", "Ga", "Ga", "Ga", "Ga", "Ga", "Ga", "Ga", "O", "O", "O", "O", "O", "O", "O", "O", "Ga", "Ga", "Ga", "Ga", "Ga", "Ga", "Ga", "Ga", "O", "O", "O", "O", "O", "O", "O", "O", "O", "O", "O", "O", "O", "O", "O", "O", "Ga", "Ga", "Ga", "Ga", "Ga", "Ga", "Ga", "Ga", "O", "O", "O", "O", "O", "O", "O", "O", "Ga", "Ga", "Ga", "Ga", "Ga", "Ga", "Ga", "Ga", "O", "O", "O", "O", "O", "O", "O", "O", "O", "O", "O", "O", "O", "O", "O", "O", "Ga", "Ga", "Ga", "Ga", "Ga", "Ga", "Ga", "Ga", "O", "O", "O", "O", "O", "O", "O", "O", "Ga", "Ga", "Ga", "Ga", "Ga", "Ga", "Ga", "Ga", "O", "O", "O", "O", "O", "O", "O", "O", "O", "O", "O", "O", "O", "O", "O", "O", "Ga", "Ga", "Ga", "Ga", "Ga", "Ga", "Ga", "Ga", "O", "O", "O", "O", "O", "O", "O", "O", "Ga", "Ga", "Ga", "Ga", "Ga", "Ga", "O", "Ga", "O", "Ga", "O", "O", "O", "O", "O", "O", "O", "O", "O", "O", "Si", "O", "O", "Hf", "Hf", "O", "Hf", "Hf", "Ga", "Si", "Ga", "Si", "Si", "Si", "Si", "Si", "Hf", "Hf", "Hf", "Hf", "Hf", "Hf", "Hf", "Hf", "Si", "Si", "Si", "Si", "Hf", "Hf", "Si", "Si", "Si", "Si", "Hf", "Hf", "Hf", "Hf", "Hf", "Hf", "Si", "Si", "Si", "Si", "Hf", "Hf", "Si", "Si", "Si", "Si", "Hf", "Hf"], "cartesian_positions_angstrom": [[-6.683, 9.128, -17.085], [-0.174, 4.174, -17.023], [-4.684, 6.847, -17.033], [-2.059, 6.232, -16.952], [-4.45, 3.996, -16.945], [-7.225, 4.692, -16.938], [-2.658, 1.835, -16.876], [0.197, 1.129, -16.822], [-5.386, 8.658, -15.28], [2.134, 5.276, -15.085], [-2.447, 8.251, -15.062], [-0.424, 2.551, -14.987], [-5.413, 5.237, -14.94], [-0.588, 6.019, -14.869], [-2.836, 4.444, -14.659], [0.663, 5.87, -13.604], [-7.356, 7.415, -13.441], [-8.781, 5.813, -13.374], [-6.162, 5.82, -13.338], [-4.519, 9.998, -13.234], [-1.726, 1.743, -13.139], [-2.939, 3.168, -13.014], [-3.115, 8.45, -13.082], [-3.55, 6.482, -12.816], [-6.109, 8.781, -12.627], [-1.455, 1.663, -11.219], [-7.714, 7.437, -11.21], [-4.336, 7.252, -11.113], [-4.5, 10.043, -11.05], [-1.449, 7.443, -11.044], [-3.108, 3.106, -10.969], [-4.635, 4.247, -10.962], [-1.514, 4.258, -10.926], [1.417, 4.256, -10.898], [-2.942, 8.651, -10.804], [-6.181, 8.882, -10.781], [-0.056, 3.07, -10.689], [-7.596, 5.884, -10.096], [1.5, 5.912, -10.082], [-1.496, 5.895, -10.027], [-4.548, 5.792, -9.956], [0.0, 0.059, -9.094], [-6.116, 5.937, -9.045], [0.027, 5.915, -9.014], [-3.007, 5.875, -8.986], [-3.029, 2.9, -8.988], [-3.049, 8.705, -8.916], [-6.073, 8.678, -8.945], [-0.008, 2.821, -8.858], [-4.534, 2.918, -7.895], [-4.55, 8.73, -7.848], [-1.567, 2.936, -7.85], [1.529, 2.931, -7.827], [3.037, 5.774, -7.061], [0.003, 5.765, -7.044], [-6.083, 5.751, -7.047], [-3.029, 5.754, -7.037], [-4.562, 4.555, -7.082], [-4.572, 10.366, -7.061], [1.534, 4.56, -7.047], [-1.508, 4.549, -7.02], [-1.508, 7.161, -6.908], [-4.57, 7.149, -6.908], [-1.52, 1.344, -6.909], [-7.591, 7.147, -6.908], [-3.042, 5.957, -5.082], [0.003, 5.958, -5.078], [-6.076, 5.952, -5.084], [0.002, 0.149, -5.084], [-3.038, 8.578, -4.931], [-3.038, 2.77, -4.931], [-6.076, 8.578, -4.931], [0.0, 2.77, -4.931], [-1.519, 7.369, -4.864], [-1.519, 1.561, -4.864], [-4.557, 7.369, -4.864], [-7.596, 7.369, -4.864], [-3.038, 4.38, -4.054], [0.0, 4.38, -4.054], [-6.076, 4.38, -4.054], [-6.076, 10.188, -4.054], [-1.519, 4.423, -3.02], [1.519, 4.423, -3.02], [-4.557, 4.423, -3.02], [-4.557, 10.231, -3.02], [-1.519, 7.234, -2.931], [-1.519, 1.426, -2.931], [-4.557, 7.234, -2.931], [-7.596, 7.234, -2.931], [0.0, 7.276, -1.897], [0.0, 1.469, -1.897], [-3.038, 7.276, -1.897], [-6.076, 7.276, -1.897], [-1.519, 4.288, -1.087], [1.519, 4.288, -1.087], [-4.557, 4.288, -1.087], [-4.557, 10.096, -1.087], [0.0, 3.079, -1.02], [-6.076, 8.886, -1.02], [-3.038, 3.079, -1.02], [-3.038, 8.886, -1.02], [0.0, 5.69, -0.913], [-6.076, 11.498, -0.913], [-3.038, 5.69, -0.913], [-6.076, 5.69, -0.913], [-1.519, 4.504, 0.913], [1.519, 4.504, 0.913], [-4.557, 4.504, 0.913], [-4.557, 10.312, 0.913], [-1.519, 7.116, 1.02], [-1.519, 1.308, 1.02], [-4.557, 7.116, 1.02], [-7.596, 7.116, 1.02], [0.0, 5.907, 1.087], [0.0, 0.099, 1.087], [-3.038, 5.907, 1.087], [-6.076, 5.907, 1.087], [-1.519, 2.918, 1.897], [1.519, 2.918, 1.897], [-4.557, 2.918, 1.897], [-4.557, 8.726, 1.897], [0.0, 2.961, 2.931], [-6.076, 8.769, 2.931], [-3.038, 2.961, 2.931], [-3.038, 8.769, 2.931], [0.0, 5.772, 3.02], [-6.076, 11.58, 3.02], [-3.038, 5.772, 3.02], [-6.076, 5.772, 3.02], [1.519, 5.814, 4.054], [-7.596, 5.814, 4.054], [-1.519, 5.814, 4.054], [-4.557, 5.814, 4.054], [0.0, 2.826, 4.864], [-6.076, 8.634, 4.864], [-3.038, 2.826, 4.864], [-3.038, 8.634, 4.864], [-7.596, 7.424, 4.931], [-4.557, 7.424, 4.931], [-1.519, 1.616, 4.931], [-1.519, 7.424, 4.931], [1.534, 4.233, 5.077], [-4.556, 10.043, 5.081], [-1.521, 4.234, 5.072], [-4.57, 4.235, 5.076], [0.008, 3.043, 6.905], [-3.045, 3.068, 6.904], [-6.068, 8.844, 6.926], [-3.046, 8.852, 6.931], [0.01, 5.648, 6.975], [-3.049, 5.656, 7.015], [-6.084, 5.658, 7.035], [-6.073, 11.448, 7.057], [-1.514, 4.455, 7.03], [-4.566, 4.456, 7.033], [-4.559, 10.249, 7.043], [1.518, 4.436, 7.046], [0.014, 7.267, 7.796], [0.021, 1.463, 7.868], [-6.067, 7.269, 7.889], [-3.06, 7.263, 7.868], [-1.529, 1.524, 8.88], [-1.501, 7.247, 8.869], [-7.577, 7.296, 8.957], [-4.564, 7.228, 9.0], [-1.494, 4.39, 9.009], [-4.562, 10.092, 9.022], [-4.564, 4.409, 9.023], [1.481, 4.325, 9.028], [-3.021, 4.356, 9.99], [-6.095, 10.203, 10.009], [-6.082, 4.308, 10.017], [-0.013, 4.414, 10.074], [-1.511, 1.52, 10.776], [-1.442, 7.368, 10.744], [-0.046, 0.208, 10.855], [-7.695, 7.249, 10.857], [-2.942, 8.51, 10.919], [-4.461, 7.36, 10.89], [-3.034, 2.787, 10.941], [-6.109, 8.565, 11.036], [-0.023, 2.856, 11.1], [-0.005, 6.011, 11.099], [-2.961, 5.894, 11.117], [-6.233, 5.792, 11.225], [-4.517, 10.024, 12.749], [-1.489, 1.462, 12.733], [-4.594, 7.146, 12.791], [-7.679, 7.506, 12.87], [-6.305, 5.234, 12.898], [-1.275, 4.597, 12.937], [-4.868, 4.49, 13.076], [-5.938, 8.787, 13.219], [-3.161, 5.483, 13.207], [1.442, 4.246, 13.307], [0.304, 5.899, 13.393], [-0.239, 2.847, 13.445], [-1.632, 7.73, 14.25], [-7.325, 6.6, 14.528], [-3.935, 8.003, 15.293], [-2.436, 3.191, 15.352], [0.053, 6.742, 16.13], [-0.257, 3.651, 16.246], [-4.575, 10.186, 16.309], [-5.126, 6.2, 16.35], [-0.313, 0.689, 16.353], [-6.732, 8.497, 16.37], [-2.376, 5.707, 16.459], [-4.892, 3.526, 16.558], [0.435, 5.192, 18.332], [-4.156, 8.092, 18.298], [-2.205, 2.988, 18.205], [-6.808, 5.973, 18.376], [-1.494, 7.39, 18.335], [-6.054, 10.32, 18.253], [-4.105, 5.244, 18.372], [0.481, 2.308, 18.25], [-2.276, 5.663, 20.222], [-6.861, 8.597, 20.19], [0.015, 7.143, 20.195], [-4.555, 10.02, 20.21], [-0.457, 3.511, 20.176], [-4.987, 6.47, 20.242], [-4.962, 3.532, 20.204], [-0.388, 0.626, 20.178], [0.414, 5.185, 22.085], [-4.127, 8.115, 22.15], [-2.246, 3.044, 22.09], [-6.796, 5.96, 22.093], [-1.504, 7.426, 22.121], [-6.062, 10.321, 22.096], [-4.11, 5.191, 22.109], [0.461, 2.27, 22.096], [-2.293, 5.636, 23.954], [-6.83, 8.577, 23.97], [0.006, 7.118, 24.0], [-4.553, 10.102, 24.029], [-0.445, 3.481, 23.987], [-4.999, 6.439, 24.044], [-4.932, 3.586, 24.065], [-0.386, 0.618, 24.039]]}, "structure_relaxed_in_r2scan": {"lattice_angstrom": [[3.038, 5.808, 0.0], [-9.115, 5.808, 0.0], [5.065, -1.764, 42.883]], "species": ["Si", "Hf", "Hf", "Si", "Si", "Hf", "Hf", "Si", "Si", "Hf", "Hf", "Si", "Si", "Si", "Hf", "O", "Hf", "O", "O", "Hf", "Ga", "O", "O", "Ga", "O", "O", "O", "O", "O", "O", "Ga", "O", "O", "O", "Ga", "Ga", "Ga", "Ga", "Ga", "Ga", "Ga", "O", "O", "O", "O", "O", "O", "O", "O", "Ga", "Ga", "Ga", "Ga", "Ga", "Ga", "Ga", "Ga", "O", "O", "O", "O", "O", "O", "O", "O", "O", "O", "O", "O", "O", "O", "O", "O", "Ga", "Ga", "Ga", "Ga", "Ga", "Ga", "Ga", "Ga", "O", "O", "O", "O", "O", "O", "O", "O", "Ga", "Ga", "Ga", "Ga", "Ga", "Ga", "Ga", "Ga", "O", "O", "O", "O", "O", "O", "O", "O", "O", "O", "O", "O", "O", "O", "O", "O", "Ga", "Ga", "Ga", "Ga", "Ga", "Ga", "Ga", "Ga", "O", "O", "O", "O", "O", "O", "O", "O", "Ga", "Ga", "Ga", "Ga", "Ga", "Ga", "Ga", "Ga", "O", "O", "O", "O", "O", "O", "O", "O", "O", "O", "O", "O", "O", "O", "O", "O", "Ga", "Ga", "Ga", "Ga", "Ga", "Ga", "Ga", "Ga", "O", "O", "O", "O", "O", "O", "O", "O", "Ga", "Ga", "Ga", "Ga", "Ga", "Ga", "O", "Ga", "O", "Ga", "O", "O", "O", "O", "O", "O", "O", "O", "O", "O", "Si", "O", "O", "Hf", "Hf", "O", "Hf", "Hf", "Ga", "Si", "Ga", "Si", "Si", "Si", "Si", "Si", "Hf", "Hf", "Hf", "Hf", "Hf", "Hf", "Hf", "Hf", "Si", "Si", "Si", "Si", "Hf", "Hf", "Si", "Si", "Si", "Si", "Hf", "Hf", "Hf", "Hf", "Hf", "Hf", "Si", "Si", "Si", "Si", "Hf", "Hf", "Si", "Si", "Si", "Si", "Hf", "Hf"], "cartesian_positions_angstrom": [[-6.694, 9.161, -17.065], [-0.177, 4.201, -16.995], [-4.672, 6.858, -16.977], [-2.049, 6.273, -16.89], [-4.46, 4.012, -16.874], [-7.215, 4.725, -16.906], [-2.647, 1.855, -16.84], [0.206, 1.158, -16.871], [-5.421, 8.678, -15.26], [2.154, 5.348, -15.082], [-2.383, 8.24, -14.963], [-0.438, 2.531, -15.001], [-5.411, 5.246, -14.886], [-0.569, 6.04, -14.863], [-2.83, 4.456, -14.636], [0.654, 5.881, -13.584], [-7.367, 7.435, -13.493], [-8.758, 5.823, -13.357], [-6.131, 5.853, -13.269], [-4.514, 10.023, -13.258], [-1.708, 1.77, -13.138], [-2.968, 3.166, -12.967], [-3.108, 8.454, -12.967], [-3.615, 6.486, -12.794], [-6.115, 8.782, -12.626], [-1.491, 1.651, -11.156], [-7.696, 7.423, -11.156], [-4.393, 7.277, -11.044], [-4.504, 10.04, -11.029], [-1.446, 7.452, -10.964], [-3.103, 3.09, -10.987], [-4.627, 4.239, -10.897], [-1.509, 4.244, -10.87], [1.438, 4.225, -10.823], [-2.948, 8.662, -10.847], [-6.162, 8.817, -10.788], [-0.047, 3.035, -10.714], [-7.603, 5.867, -10.091], [1.497, 5.898, -10.069], [-1.499, 5.884, -10.016], [-4.555, 5.792, -9.936], [-0.0, 0.062, -9.045], [-6.126, 5.913, -8.997], [0.022, 5.902, -8.972], [-3.012, 5.868, -8.948], [-3.027, 2.913, -8.938], [-3.052, 8.709, -8.904], [-6.07, 8.682, -8.91], [-0.009, 2.835, -8.841], [-4.543, 2.92, -7.903], [-4.546, 8.734, -7.853], [-1.558, 2.939, -7.848], [1.527, 2.934, -7.838], [3.036, 5.766, -7.07], [0.004, 5.758, -7.045], [-6.086, 5.744, -7.047], [-3.031, 5.742, -7.034], [-4.567, 4.541, -7.014], [-4.573, 10.352, -6.994], [1.532, 4.548, -6.987], [-1.507, 4.539, -6.955], [-1.514, 7.162, -6.87], [-4.568, 7.152, -6.87], [-1.518, 1.345, -6.867], [-7.595, 7.152, -6.87], [-3.043, 5.965, -5.042], [0.002, 5.967, -5.039], [-6.077, 5.962, -5.045], [0.003, 0.158, -5.046], [-3.038, 8.578, -4.931], [-3.038, 2.77, -4.931], [-6.076, 8.578, -4.931], [0.0, 2.77, -4.931], [-1.519, 7.369, -4.864], [-1.519, 1.561, -4.864], [-4.557, 7.369, -4.864], [-7.596, 7.369, -4.864], [-3.038, 4.38, -4.054], [0.0, 4.38, -4.054], [-6.076, 4.38, -4.054], [-6.076, 10.188, -4.054], [-1.519, 4.423, -3.02], [1.519, 4.423, -3.02], [-4.557, 4.423, -3.02], [-4.557, 10.231, -3.02], [-1.519, 7.234, -2.931], [-1.519, 1.426, -2.931], [-4.557, 7.234, -2.931], [-7.596, 7.234, -2.931], [0.0, 7.276, -1.897], [0.0, 1.469, -1.897], [-3.038, 7.276, -1.897], [-6.076, 7.276, -1.897], [-1.519, 4.288, -1.087], [1.519, 4.288, -1.087], [-4.557, 4.288, -1.087], [-4.557, 10.096, -1.087], [0.0, 3.079, -1.02], [-6.076, 8.886, -1.02], [-3.038, 3.079, -1.02], [-3.038, 8.886, -1.02], [0.0, 5.69, -0.913], [-6.076, 11.498, -0.913], [-3.038, 5.69, -0.913], [-6.076, 5.69, -0.913], [-1.519, 4.504, 0.913], [1.519, 4.504, 0.913], [-4.557, 4.504, 0.913], [-4.557, 10.312, 0.913], [-1.519, 7.116, 1.02], [-1.519, 1.308, 1.02], [-4.557, 7.116, 1.02], [-7.596, 7.116, 1.02], [0.0, 5.907, 1.087], [0.0, 0.099, 1.087], [-3.038, 5.907, 1.087], [-6.076, 5.907, 1.087], [-1.519, 2.918, 1.897], [1.519, 2.918, 1.897], [-4.557, 2.918, 1.897], [-4.557, 8.726, 1.897], [0.0, 2.961, 2.931], [-6.076, 8.769, 2.931], [-3.038, 2.961, 2.931], [-3.038, 8.769, 2.931], [0.0, 5.772, 3.02], [-6.076, 11.58, 3.02], [-3.038, 5.772, 3.02], [-6.076, 5.772, 3.02], [1.519, 5.814, 4.054], [-7.596, 5.814, 4.054], [-1.519, 5.814, 4.054], [-4.557, 5.814, 4.054], [0.0, 2.826, 4.864], [-6.076, 8.634, 4.864], [-3.038, 2.826, 4.864], [-3.038, 8.634, 4.864], [-7.596, 7.424, 4.931], [-4.557, 7.424, 4.931], [-1.519, 1.616, 4.931], [-1.519, 7.424, 4.931], [1.529, 4.225, 5.041], [-4.556, 10.033, 5.043], [-1.523, 4.226, 5.038], [-4.569, 4.227, 5.039], [0.009, 3.037, 6.867], [-3.05, 3.061, 6.865], [-6.069, 8.837, 6.883], [-3.047, 8.842, 6.89], [0.006, 5.654, 6.928], [-3.049, 5.664, 6.964], [-6.087, 5.658, 6.97], [-6.073, 11.452, 6.985], [-1.516, 4.457, 7.033], [-4.566, 4.458, 7.036], [-4.561, 10.247, 7.046], [1.515, 4.439, 7.052], [-0.004, 7.26, 7.808], [0.018, 1.448, 7.863], [-6.067, 7.257, 7.874], [-3.051, 7.256, 7.881], [-1.531, 1.517, 8.837], [-1.505, 7.244, 8.866], [-7.576, 7.279, 8.913], [-4.568, 7.215, 8.958], [-1.503, 4.379, 8.965], [-4.566, 10.091, 8.985], [-4.578, 4.402, 8.984], [1.491, 4.318, 8.99], [-3.031, 4.342, 9.97], [-6.093, 10.165, 10.024], [-6.093, 4.292, 10.016], [-0.014, 4.4, 10.053], [-1.521, 1.5, 10.769], [-1.446, 7.329, 10.808], [-0.043, 0.204, 10.774], [-7.701, 7.243, 10.854], [-2.954, 8.476, 10.843], [-4.468, 7.321, 10.887], [-3.039, 2.768, 10.876], [-6.117, 8.526, 10.984], [-0.028, 2.83, 11.02], [0.007, 5.996, 11.014], [-2.98, 5.874, 11.062], [-6.222, 5.78, 11.187], [-4.542, 10.01, 12.624], [-1.494, 1.456, 12.687], [-4.612, 7.123, 12.751], [-7.699, 7.47, 12.827], [-6.317, 5.19, 12.885], [-1.253, 4.601, 12.896], [-4.862, 4.47, 13.049], [-5.922, 8.742, 13.232], [-3.12, 5.43, 13.21], [1.442, 4.208, 13.222], [0.376, 5.882, 13.464], [-0.263, 2.856, 13.467], [-1.676, 7.594, 14.289], [-7.399, 6.622, 14.463], [-3.934, 8.096, 15.27], [-2.399, 3.197, 15.29], [0.062, 6.813, 16.163], [-0.242, 3.754, 16.196], [-4.576, 10.194, 16.315], [-5.068, 6.277, 16.355], [-0.311, 0.672, 16.351], [-6.756, 8.514, 16.347], [-2.36, 5.728, 16.445], [-4.867, 3.584, 16.491], [0.44, 5.224, 18.335], [-4.152, 8.125, 18.293], [-2.194, 3.04, 18.15], [-6.791, 5.98, 18.34], [-1.482, 7.443, 18.302], [-6.059, 10.332, 18.261], [-4.084, 5.255, 18.368], [0.49, 2.324, 18.238], [-2.269, 5.713, 20.215], [-6.862, 8.617, 20.179], [0.05, 7.17, 20.17], [-4.533, 10.045, 20.212], [-0.457, 3.54, 20.162], [-4.997, 6.493, 20.232], [-4.946, 3.546, 20.205], [-0.357, 0.638, 20.185], [0.41, 5.219, 22.091], [-4.133, 8.146, 22.149], [-2.22, 3.059, 22.067], [-6.782, 5.98, 22.106], [-1.501, 7.452, 22.112], [-6.079, 10.341, 22.121], [-4.075, 5.207, 22.105], [0.493, 2.292, 22.117], [-2.279, 5.667, 23.944], [-6.841, 8.605, 24.028], [0.031, 7.136, 24.007], [-4.532, 10.115, 24.033], [-0.463, 3.514, 24.0], [-4.989, 6.441, 24.049], [-4.914, 3.586, 24.036], [-0.366, 0.635, 24.055]]}}], "notes_on_the_results": {"notes": ["in cell 1 one or more of the contact's atoms have at least four O neighbours, as in their oxide, which the mixed layer's thickness can miss; the barrier is that of this reacted interface", "in cell 1 the two interfaces together hold much more O than the semiconductor's formula gives, as the search could add and remove atoms; a real contact with less O to draw on could have another barrier", "at electron barriers under 0.31 eV the Fermi level is inside r²SCAN's own conduction band, whose electrons may hold the barrier up", "in its cell the two crystals have mixed, so the interface isn't abrupt: the barrier there is that of the mixed layer found, and not of the contact's own crystal and face, and the interface energy includes the heat of that reaction, as far as this thin cell and short search let it go", "the search could add or remove atoms at the chemical potentials given, as if from a reservoir, and the interface energy includes what that gained; had the two crystals been their only source, with pure elements left over, the same cells would give 0.81 J/m², or less if those elements reacted in turn", "the valence edge is the highest level on the k-mesh, without spin–orbit coupling, so the gap and the hole barrier may be a little over this method's converged values"]}, "run_times": ["structure search with the learned potential PET-MAD (241 atoms): 1,292 s on 16 vCPUs (AMD EPYC).", "r²SCAN relaxation (241 atoms): 437 s on 16 vCPUs (AMD EPYC).", "r²SCAN single point (241 atoms): 1,010 s on 60 vCPUs (Intel Xeon)."]}